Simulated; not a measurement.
{"formula": "Y2Ni2Zn", "space_group": "Immm", "property": "relaxed structure and formation energy", "method": {"name": "r²SCAN", "program": "dft", "known_error": "On alloys and other crystals with few anions or none in our tests, it missed measured formation enthalpies by 0.05 eV per atom and volumes by 1.5% on average. Its competing phases and elements may have used one too. Put on one zero, their energies agreed within 0.13 meV per atom in nine of ten, but about one magnetic run in fifty ended in another state."}, "notes": ["A learned potential took the relaxation's first steps, and DFT finished it. No distortion of lower symmetry was looked for, except any that an order of spins or orbitals brings, so the crystal may be unstable against one.", "The hull is built from a list of measured and predicted phases of these elements, in the same method. Most of those were relaxed by a learned potential and then loosely by DFT, which in a few left the potential's cell as it was.", "In our tests the cohesive energies of 22 transition metals missed by 0.4 eV per atom on average, and a compound carries its elements' errors in proportion.", "The states at the Fermi level are averaged over about 0.1 eV.", "The formation energy is relative to hcp Y (ferromagnetic in r²SCAN, unlike the real metal; the moments lower that metal by about 40 meV per Y atom), ferromagnetic fcc Ni and hcp Zn."], "caution": "Some of these results are doubtful; see the notes after them.", "values": {"formation_energy_eV_per_atom": -0.426, "energy_above_hull_meV_per_atom": 0, "cohesive_energy_eV_per_atom": 4.23, "band_gap_eV": 0.0, "states_at_fermi_level_per_eV_per_atom": 0.59, "unenhanced_sommerfeld_coefficient_mJ_per_K2_per_mol_of_atoms": 1.38, "density_g_per_cm3": 6.55, "volume_Å3_per_atom": 18.28, "magnetic_order": "none", "dimensions_of_bonding": 3, "is_polar": false, "nearest_neighbours_Å": {"Ni–Ni": 2.46, "Ni–Zn": 2.56, "Y–Ni": 2.81}, "neighbours": {"Y": "6 Ni (2 at 2.81 and 4 at 2.94 Å), 4 Zn (2 at 3.14 and 2 at 3.20 Å) and 5 Y (1 at 3.29 and 4 at 3.49 Å)", "Ni": "2 Ni at 2.46 and 2.89 Å, 2 Zn at 2.56 Å and 6 Y (2 at 2.81 and 4 at 2.94 Å)", "Zn": "4 Ni at 2.56 Å and 8 Y (4 at 3.14 and 4 at 3.20 Å) [distorted icosahedron]"}, "lowest_mixture_of_other_formulas": [{"formula": "Y3Ni3Zn", "space_group": "Cmcm", "share_of_atoms": 0.7, "formation_energy_eV_per_atom": -0.406, "structure_is_by_analogy": true}, {"formula": "YNiZn", "space_group": "Pnma", "share_of_atoms": 0.3, "formation_energy_eV_per_atom": -0.434, "structure_is_by_analogy": true}], "energy_above_that_mixture_meV_per_atom": -12}, "structure": {"cell": {"a": 4.216, "b": 5.349, "c": 8.104}, "sites": [["Y", "4i", 0, 0, 0.297], ["Ni", "4g", 0, 0.27, 0], ["Zn", "2b", 0, 0.5, 0.5]], "relaxed_in": "r²SCAN", "before_relaxation": {"source": "a calculated one from the Alexandria database", "space_group": "Immm", "cell": {"a": 4.244, "b": 5.405, "c": 8.158}, "sites": [["Y", "4i", 0, 0, 0.2968], ["Ni", "4g", 0, 0.2717, 0], ["Zn", "2b", 0, 0.5, 0.5]]}}, "notes_on_the_results": {"notes": ["Learned potentials relaxed some other structures of this formula and put them higher, and DFT didn't calculate them, so one may still be lower. The nearest is in space group P4/mbm, and is estimated to lie about 55 meV per atom higher.", "The relaxed crystal is itself among the listed phases, one built by analogy with a form of Tb₂Ni₂Zn.", "No lower state came from starting with parallel or opposed spins."]}, "run_times": {"relaxation_and_ground_state": ["The learned potential PET-OMat, first guess at the structure, which DFT may not use (5 atoms): 9 s on 4 vCPUs (AMD EPYC).", "r²SCAN single point, 9 runs: from 8 s (5 atoms, 432 k-points, light settings) to 23 s (10 atoms, 216 k-points, spin-polarised, light settings) on 4 vCPUs (AMD EPYC), summing to 2.1 min.", "r²SCAN single point, 2 runs (10 atoms, 216 k-points, spin-polarised, light settings): 11 to 15 s each on 16 vCPUs (AMD EPYC).", "r²SCAN relaxation (5 atoms, 576 k-points, 5 steps): 17 s on 4 vCPUs (AMD EPYC).", "r²SCAN single point with band energies (5 atoms, 576 k-points, bands at 356 k-points): 17 s on 4 vCPUs (AMD EPYC).", "Together these used 18 vCPU-minutes."]}}